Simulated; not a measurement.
{"material": "amorphous Nb₀.₈Al₀.₂O₂.₃ on GaN", "family": "amorphous insulators on GaN and silicon carbide", "design": {"channel": "GaN", "host": "Nb", "guest": "Al", "share": 0.2, "nitrogen": 0}, "what": "one periodic stack of amorphous Nb₀.₈Al₀.₂O₂.₃ and GaN(0001), with two interfaces", "formula": "Al6Ga120Nb24H18N120O78", "method": "Quenched from the melt with the learned potential PET-MAD, and partly relaxed in r²SCAN with the channel's inner planes held. The barriers use this stack's line-up, HSE06 edges for the channel, and dielectric-dependent PBE0 edges for the vibrating glass. The channel is two mirrored halves, whose backs are capped with hydrogen and face each other across a gap.", "check_against_measurements": {"summary": "Barriers for holes were compared with 18 photoemission values from three groups, mostly of simple oxides on GaN. A change of insulator within one group's values was 0.63 eV off, against 1.03 eV for predicting no change, but among the metal oxides alone it was hardly better than predicting no change. Barriers for electrons failed the same check (1.6 eV off, no better than no change), and oxynitrides, the interface's own dipole and the other properties are unchecked.", "properties": {"barrier for holes": {"bar": "missed, with an error in a change of 0.63 eV, where 0.5 was allowed and predicting no change gives 1.03", "least_change_taken_as_resolved": "0.65 eV"}}, "failed": {"barrier for electrons": "an error in a change of 1.63 eV, against a bar of 0.50 and 1.60 for predicting no change"}}, "known_limit": "Against 12 measured cases on GaN and SiC, ten of this method's conduction edges were within about 0.8 eV, as often high as low. MgO's was about 3 eV too low, and that of an oxide of Al and Ti 1.5 eV too high. So a change in the barrier for electrons between insulators was no better than predicting none.", "caveats": ["By our own rule, a cell is partly crystallised if its cations' strongest Bragg peak is over half a perfect crystal's. Glassy ones have 0.15 to 0.4 of it, and some lie between.", "The hybrid's gaps of these glasses can miss those of real films by about 2 eV either way. Silica's is 9.9 eV against a measured 8.9 (Afanas'ev and Stesmans, 2000), and MgO's barriers on GaN are 2.3 eV for holes and 0.1 for electrons, against a measured 1.2 and 2.8 (Supardan and colleagues, 2019)."], "quench_ps": 13.8, "partly_crystallised": false, "strongest_bragg_peak_of_the_cations": 0.268, "barriers_ev": {"electrons": 0.903, "holes": 1.435}, "r2scan_gap_at_one_k_point_ev": 2.358, "largest_force_left_ev_angstrom": 0.033, "structure_from_learned_potential": {"lattice_angstrom": [[9.567, 5.524, 0.0], [-9.567, 5.524, 0.0], [0.0, 0.0, 46.899]], "sites_fractional": [["Ga", 0.0024, 0.5049, 0.5967], ["Ga", 0.1624, 0.8331, 0.599], ["Ga", 0.995, 0.9981, 0.5975], ["Ga", 0.1668, 0.3359, 0.5985], ["Ga", 0.3332, 0.6741, 0.5963], ["Ga", 0.3285, 0.1681, 0.5967], ["Ga", 0.4974, 0.5056, 0.5968], ["Ga", 0.666, 0.8373, 0.5973], ["Ga", 0.4964, 0.0069, 0.5993], ["Ga", 0.6627, 0.3384, 0.5993], ["Ga", 0.8302, 0.6683, 0.5988], ["Ga", 0.835, 0.1694, 0.598], ["N", 0.1662, 0.6696, 0.5836], ["N", 0.329, 0.0008, 0.5844], ["N", 0.1605, 0.1673, 0.5847], ["N", 0.3297, 0.5033, 0.5842], ["N", 0.5018, 0.8435, 0.5843], ["N", 0.4967, 0.3369, 0.5842], ["N", 0.6651, 0.6694, 0.5839], ["N", 0.8313, 0.003, 0.5841], ["N", 0.6675, 0.1726, 0.5862], ["N", 0.8323, 0.5021, 0.5856], ["N", 0.9958, 0.8322, 0.5842], ["N", 0.0011, 0.3358, 0.5842], ["Ga", 0.1667, 0.6674, 0.5425], ["Ga", 0.3326, 0.9994, 0.543], ["Ga", 0.1655, 0.1667, 0.5429], ["Ga", 0.3326, 0.5001, 0.5426], ["Ga", 0.5008, 0.8354, 0.5428], ["Ga", 0.5, 0.3338, 0.5428], ["Ga", 0.6669, 0.6671, 0.5427], ["Ga", 0.8331, 0.0004, 0.5427], ["Ga", 0.6667, 0.1674, 0.5436], ["Ga", 0.833, 0.5004, 0.5433], ["Ga", 0.9996, 0.8328, 0.543], ["Ga", 0.0005, 0.3335, 0.5428], ["N", 0.0, 0.5, 0.5292], ["N", 0.1667, 0.8333, 0.5292], ["N", 0.0, 0.0, 0.5292], ["N", 0.1667, 0.3333, 0.5292], ["N", 0.3333, 0.6667, 0.5292], ["N", 0.3333, 0.1667, 0.5292], ["N", 0.5, 0.5, 0.5292], ["N", 0.6667, 0.8333, 0.5292], ["N", 0.5, 0.0, 0.5292], ["N", 0.6667, 0.3333, 0.5292], ["N", 0.8333, 0.6667, 0.5292], ["N", 0.8333, 0.1667, 0.5292], ["Ga", 0.0, 0.5, 0.4875], ["Ga", 0.1667, 0.8333, 0.4875], ["Ga", 0.0, 0.0, 0.4875], ["Ga", 0.1667, 0.3333, 0.4875], ["Ga", 0.3333, 0.6667, 0.4875], ["Ga", 0.3333, 0.1667, 0.4875], ["Ga", 0.5, 0.5, 0.4875], ["Ga", 0.6667, 0.8333, 0.4875], ["Ga", 0.5, 0.0, 0.4875], ["Ga", 0.6667, 0.3333, 0.4875], ["Ga", 0.8333, 0.6667, 0.4875], ["Ga", 0.8333, 0.1667, 0.4875], ["N", 0.1667, 0.6667, 0.4738], ["N", 0.3333, 1.0, 0.4738], ["N", 0.1667, 0.1667, 0.4738], ["N", 0.3333, 0.5, 0.4738], ["N", 0.5, 0.8333, 0.4738], ["N", 0.5, 0.3333, 0.4738], ["N", 0.6667, 0.6667, 0.4738], ["N", 0.8333, 1.0, 0.4738], ["N", 0.6667, 0.1667, 0.4738], ["N", 0.8333, 0.5, 0.4738], ["N", 0.0, 0.8333, 0.4738], ["N", 1.0, 0.3333, 0.4738], ["Ga", 0.1667, 0.6667, 0.4321], ["Ga", 0.3333, 1.0, 0.4321], ["Ga", 0.1667, 0.1667, 0.4321], ["Ga", 0.3333, 0.5, 0.4321], ["Ga", 0.5, 0.8333, 0.4321], ["Ga", 0.5, 0.3333, 0.4321], ["Ga", 0.6667, 0.6667, 0.4321], ["Ga", 0.8333, 1.0, 0.4321], ["Ga", 0.6667, 0.1667, 0.4321], ["Ga", 0.8333, 0.5, 0.4321], ["Ga", 0.0, 0.8333, 0.4321], ["Ga", 1.0, 0.3333, 0.4321], ["N", 0.0, 0.5, 0.4185], ["N", 0.1667, 0.8333, 0.4185], ["N", 0.0, 0.0, 0.4185], ["N", 0.1667, 0.3333, 0.4185], ["N", 0.3333, 0.6667, 0.4185], ["N", 0.3333, 0.1667, 0.4185], ["N", 0.5, 0.5, 0.4185], ["N", 0.6667, 0.8333, 0.4185], ["N", 0.5, 0.0, 0.4185], ["N", 0.6667, 0.3333, 0.4185], ["N", 0.8333, 0.6667, 0.4185], ["N", 0.8333, 0.1667, 0.4185], ["Ga", 0.0, 0.5, 0.3767], ["Ga", 0.1667, 0.8333, 0.3767], ["Ga", 0.0, 0.0, 0.3767], ["Ga", 0.1667, 0.3333, 0.3767], ["Ga", 0.3333, 0.6667, 0.3767], ["Ga", 0.3333, 0.1667, 0.3767], ["Ga", 0.5, 0.5, 0.3767], ["Ga", 0.6667, 0.8333, 0.3767], ["Ga", 0.5, 0.0, 0.3767], ["Ga", 0.6667, 0.3333, 0.3767], ["Ga", 0.8333, 0.6667, 0.3767], ["Ga", 0.8333, 0.1667, 0.3767], ["N", 0.1667, 0.6667, 0.3631], ["N", 0.3333, 1.0, 0.3631], ["N", 0.1667, 0.1667, 0.3631], ["N", 0.3333, 0.5, 0.3631], ["N", 0.5, 0.8333, 0.3631], ["N", 0.5, 0.3333, 0.3631], ["N", 0.6667, 0.6667, 0.3631], ["N", 0.8333, 1.0, 0.3631], ["N", 0.6667, 0.1667, 0.3631], ["N", 0.8333, 0.5, 0.3631], ["N", 0.0, 0.8333, 0.3631], ["N", 1.0, 0.3333, 0.3631], ["H", 0.3333, 1.0, 0.3413], ["H", 0.1667, 0.1667, 0.3413], ["H", 0.3333, 0.5, 0.3413], ["H", 0.5, 0.8333, 0.3413], ["H", 0.6667, 0.6667, 0.3413], ["H", 0.6667, 0.1667, 0.3413], ["H", 0.8333, 0.5, 0.3413], ["H", 0.0, 0.8333, 0.3413], ["H", 1.0, 0.3333, 0.3413], ["Ga", 0.0059, 0.5035, 0.9976], ["Ga", 0.1735, 0.8409, 0.9993], ["Ga", 0.0037, 0.0032, 0.0013], ["Ga", 0.171, 0.3389, 0.0001], ["Ga", 0.3395, 0.6735, 0.9997], ["Ga", 0.3389, 0.1732, 0.0007], ["Ga", 0.506, 0.5067, 0.0011], ["Ga", 0.669, 0.8362, 0.0011], ["Ga", 0.5045, 0.0036, 0.0008], ["Ga", 0.6739, 0.3367, 0.0003], ["Ga", 0.8374, 0.6722, 0.0011], ["Ga", 0.8379, 0.1698, 0.0019], ["N", 0.1698, 0.6707, 0.0125], ["N", 0.3385, 0.0072, 0.014], ["N", 0.1704, 0.1713, 0.0139], ["N", 0.3365, 0.505, 0.0139], ["N", 0.5028, 0.837, 0.0147], ["N", 0.5085, 0.3396, 0.0137], ["N", 0.6706, 0.6698, 0.015], ["N", 0.8364, 0.0024, 0.0145], ["N", 0.6708, 0.1691, 0.0143], ["N", 0.8408, 0.5055, 0.013], ["N", 0.0072, 0.8386, 0.0139], ["N", 0.0049, 0.3389, 0.014], ["Ga", 0.1668, 0.6668, 0.0545], ["Ga", 0.3338, 0.0008, 0.0553], ["Ga", 0.1673, 0.1676, 0.0554], ["Ga", 0.3336, 0.5008, 0.0553], ["Ga", 0.5001, 0.8335, 0.0556], ["Ga", 0.5015, 0.3343, 0.0553], ["Ga", 0.6671, 0.6669, 0.0558], ["Ga", 0.8335, 1.0, 0.0557], ["Ga", 0.6668, 0.1666, 0.0556], ["Ga", 0.835, 0.5008, 0.0548], ["Ga", 0.0014, 0.8341, 0.0553], ["Ga", 0.0011, 0.3349, 0.0553], ["N", 0.0, 0.5, 0.069], ["N", 0.1667, 0.8333, 0.069], ["N", 0.0, 0.0, 0.069], ["N", 0.1667, 0.3333, 0.069], ["N", 0.3333, 0.6667, 0.069], ["N", 0.3333, 0.1667, 0.069], ["N", 0.5, 0.5, 0.069], ["N", 0.6667, 0.8333, 0.069], ["N", 0.5, 0.0, 0.069], ["N", 0.6667, 0.3333, 0.069], ["N", 0.8333, 0.6667, 0.069], ["N", 0.8333, 0.1667, 0.069], ["Ga", 0.0, 0.5, 0.1108], ["Ga", 0.1667, 0.8333, 0.1108], ["Ga", 0.0, 0.0, 0.1108], ["Ga", 0.1667, 0.3333, 0.1108], ["Ga", 0.3333, 0.6667, 0.1108], ["Ga", 0.3333, 0.1667, 0.1108], ["Ga", 0.5, 0.5, 0.1108], ["Ga", 0.6667, 0.8333, 0.1108], ["Ga", 0.5, 0.0, 0.1108], ["Ga", 0.6667, 0.3333, 0.1108], ["Ga", 0.8333, 0.6667, 0.1108], ["Ga", 0.8333, 0.1667, 0.1108], ["N", 0.1667, 0.6667, 0.1244], ["N", 0.3333, 1.0, 0.1244], ["N", 0.1667, 0.1667, 0.1244], ["N", 0.3333, 0.5, 0.1244], ["N", 0.5, 0.8333, 0.1244], ["N", 0.5, 0.3333, 0.1244], ["N", 0.6667, 0.6667, 0.1244], ["N", 0.8333, 1.0, 0.1244], ["N", 0.6667, 0.1667, 0.1244], ["N", 0.8333, 0.5, 0.1244], ["N", 0.0, 0.8333, 0.1244], ["N", 1.0, 0.3333, 0.1244], ["Ga", 0.1667, 0.6667, 0.1661], ["Ga", 0.3333, 1.0, 0.1661], ["Ga", 0.1667, 0.1667, 0.1661], ["Ga", 0.3333, 0.5, 0.1661], ["Ga", 0.5, 0.8333, 0.1661], ["Ga", 0.5, 0.3333, 0.1661], ["Ga", 0.6667, 0.6667, 0.1661], ["Ga", 0.8333, 1.0, 0.1661], ["Ga", 0.6667, 0.1667, 0.1661], ["Ga", 0.8333, 0.5, 0.1661], ["Ga", 0.0, 0.8333, 0.1661], ["Ga", 1.0, 0.3333, 0.1661], ["N", 0.0, 0.5, 0.1798], ["N", 0.1667, 0.8333, 0.1798], ["N", 0.0, 0.0, 0.1798], ["N", 0.1667, 0.3333, 0.1798], ["N", 0.3333, 0.6667, 0.1798], ["N", 0.3333, 0.1667, 0.1798], ["N", 0.5, 0.5, 0.1798], ["N", 0.6667, 0.8333, 0.1798], ["N", 0.5, 0.0, 0.1798], ["N", 0.6667, 0.3333, 0.1798], ["N", 0.8333, 0.6667, 0.1798], ["N", 0.8333, 0.1667, 0.1798], ["Ga", 0.0, 0.5, 0.2215], ["Ga", 0.1667, 0.8333, 0.2215], ["Ga", 0.0, 0.0, 0.2215], ["Ga", 0.1667, 0.3333, 0.2215], ["Ga", 0.3333, 0.6667, 0.2215], ["Ga", 0.3333, 0.1667, 0.2215], ["Ga", 0.5, 0.5, 0.2215], ["Ga", 0.6667, 0.8333, 0.2215], ["Ga", 0.5, 0.0, 0.2215], ["Ga", 0.6667, 0.3333, 0.2215], ["Ga", 0.8333, 0.6667, 0.2215], ["Ga", 0.8333, 0.1667, 0.2215], ["N", 0.1667, 0.6667, 0.2352], ["N", 0.3333, 1.0, 0.2352], ["N", 0.1667, 0.1667, 0.2352], ["N", 0.3333, 0.5, 0.2352], ["N", 0.5, 0.8333, 0.2352], ["N", 0.5, 0.3333, 0.2352], ["N", 0.6667, 0.6667, 0.2352], ["N", 0.8333, 1.0, 0.2352], ["N", 0.6667, 0.1667, 0.2352], ["N", 0.8333, 0.5, 0.2352], ["N", 0.0, 0.8333, 0.2352], ["N", 1.0, 0.3333, 0.2352], ["H", 0.3333, 1.0, 0.2569], ["H", 0.1667, 0.1667, 0.2569], ["H", 0.3333, 0.5, 0.2569], ["H", 0.5, 0.8333, 0.2569], ["H", 0.6667, 0.6667, 0.2569], ["H", 0.6667, 0.1667, 0.2569], ["H", 0.8333, 0.5, 0.2569], ["H", 0.0, 0.8333, 0.2569], ["H", 1.0, 0.3333, 0.2569], ["O", 0.7274, 0.165, 0.9118], ["O", 0.1579, 0.6093, 0.8315], ["Nb", 0.9096, 0.4614, 0.7737], ["O", 0.3183, 0.1794, 0.6355], ["O", 0.6535, 0.677, 0.6789], ["O", 0.3519, 0.5304, 0.9222], ["O", 0.9501, 0.6218, 0.8599], ["O", 0.4583, 0.3457, 0.9075], ["Nb", 0.8304, 0.3376, 0.9339], ["O", 0.835, 0.9621, 0.6899], ["O", 0.9874, 0.6354, 0.7942], ["O", 0.5328, 0.8734, 0.6853], ["O", 0.0032, 0.861, 0.8322], ["Nb", 0.6335, 0.4957, 0.6638], ["O", 0.1599, 0.4984, 0.8852], ["O", 0.6666, 0.827, 0.6368], ["O", 0.3713, 0.7121, 0.6347], ["O", 0.9273, 0.0674, 0.8078], ["O", 0.3558, 0.2209, 0.9626], ["O", 0.8403, 0.4747, 0.9108], ["O", 0.2016, 0.0096, 0.881], ["O", 0.3809, 0.2017, 0.856], ["O", 0.1748, 0.3378, 0.9602], ["Nb", 0.8509, 0.8299, 0.6629], ["Nb", 0.6642, 0.9857, 0.8939], ["O", 0.6334, 0.8378, 0.7392], ["O", 0.9607, 0.3361, 0.7847], ["O", 0.544, 0.1915, 0.6961], ["O", 0.6501, 0.6969, 0.9194], ["O", 0.4927, 0.7785, 0.7919], ["Nb", 0.9914, 0.1585, 0.9384], ["O", 0.8526, 0.0067, 0.9175], ["O", 0.5331, 0.4819, 0.8272], ["Nb", 0.2063, 0.1776, 0.8769], ["O", 0.6485, 0.3337, 0.8612], ["O", 0.0196, 0.4888, 0.636], ["O", 0.3554, 0.6905, 0.96], ["O", 0.1768, 0.3471, 0.6397], ["O", 0.1391, 0.8003, 0.636], ["Al", 0.3351, 0.4119, 0.6594], ["O", 0.791, 0.6528, 0.6383], ["O", 0.4909, 0.5183, 0.9618], ["O", 0.9607, 0.9563, 0.6359], ["O", 0.8687, 0.1873, 0.9628], ["Nb", 0.5469, 0.661, 0.8102], ["O", 0.7568, 0.934, 0.8657], ["Nb", 0.2322, 0.505, 0.8497], ["O", 0.7113, 0.3314, 0.9621], ["Nb", 0.3756, 0.0241, 0.8631], ["O", 0.0365, 0.1081, 0.8599], ["O", 0.9151, 0.7736, 0.9066], ["O", 0.3229, 0.3841, 0.8669], ["O", 0.5199, 0.5822, 0.7737], ["O", 0.8552, 0.3359, 0.682], ["O", 0.1065, 0.3895, 0.6934], ["Al", 0.1408, 0.8169, 0.6718], ["O", 0.9796, 0.8054, 0.6825], ["O", 0.4878, 0.0537, 0.6377], ["O", 0.3384, 0.6449, 0.7367], ["O", 0.1309, 0.3485, 0.8274], ["Nb", 0.0658, 0.7181, 0.8311], ["O", 0.5518, 0.0117, 0.8687], ["O", 0.8438, 0.7045, 0.963], ["O", 0.2757, 0.9885, 0.6807], ["O", 0.3806, 0.9872, 0.9056], ["O", 0.524, 0.8436, 0.9165], ["Nb", 0.8882, 0.9407, 0.8365], ["O", 0.7357, 0.7814, 0.8183], ["Nb", 0.1757, 0.5209, 0.9274], ["O", 0.7226, 0.4727, 0.6945], ["O", 0.4418, 0.3517, 0.6759], ["Nb", 0.4175, 0.1352, 0.6623], ["Al", 0.964, 0.2393, 0.8145], ["O", 0.1733, 0.2136, 0.9159], ["Nb", 0.3511, 0.8764, 0.9373], ["O", 0.8216, 0.2116, 0.8361], ["Al", 0.4869, 0.7083, 0.7578], ["Nb", 0.9982, 0.3432, 0.6574], ["Nb", 0.6887, 0.9592, 0.7097], ["Nb", 0.3643, 0.3557, 0.9383], ["O", 0.4204, 0.6348, 0.8416], ["O", 0.7632, 0.3863, 0.7458], ["O", 0.0157, 0.4866, 0.9579], ["Nb", 0.4985, 0.7203, 0.6604], ["O", 0.1715, 0.6956, 0.6914], ["O", 0.4815, 0.525, 0.6363], ["O", 0.9915, 0.0145, 0.9618], ["O", 0.252, 0.8709, 0.8424], ["O", 0.3622, 0.5585, 0.6809], ["Al", 0.8468, 0.6107, 0.8897], ["Nb", 0.7225, 0.3046, 0.7094], ["O", 0.6815, 0.5717, 0.8769], ["O", 0.4972, 0.1017, 0.8254], ["Nb", 0.1822, 0.5649, 0.7134], ["O", 0.4953, 0.9923, 0.9621], ["O", 0.6603, 0.8185, 0.9629], ["Nb", 0.5247, 0.4182, 0.8635], ["O", 0.2047, 0.6935, 0.9188], ["O", 0.7493, 0.3767, 0.8007], ["O", 0.878, 0.1842, 0.637], ["O", 0.6377, 0.3639, 0.638], ["Al", 0.5105, 0.6917, 0.941], ["O", 0.0029, 0.3274, 0.9194], ["Nb", 0.8201, 0.8096, 0.935], ["O", 0.0437, 0.5265, 0.7408], ["O", 0.2099, 0.8665, 0.9608], ["O", 0.7327, 0.1348, 0.7223], ["Nb", 0.6752, 0.2469, 0.8303]]}, "structure_after_r2scan": {"lattice_angstrom": [[9.567, 5.524, 0.0], [-9.567, 5.524, 0.0], [0.0, 0.0, 46.899]], "sites_fractional": [["Ga", 0.0018, 0.5023, 0.5972], ["Ga", 0.1633, 0.8309, 0.5995], ["Ga", 0.9948, 0.9956, 0.5976], ["Ga", 0.1665, 0.334, 0.5981], ["Ga", 0.3339, 0.6701, 0.5969], ["Ga", 0.3292, 0.1692, 0.5972], ["Ga", 0.5012, 0.5028, 0.5957], ["Ga", 0.6658, 0.8335, 0.5983], ["Ga", 0.4963, 0.0054, 0.5989], ["Ga", 0.6646, 0.3351, 0.5984], ["Ga", 0.831, 0.6653, 0.5985], ["Ga", 0.8365, 0.1671, 0.5976], ["N", 0.1671, 0.6671, 0.5841], ["N", 0.3285, 0.0011, 0.5848], ["N", 0.1605, 0.1651, 0.5847], ["N", 0.3317, 0.5005, 0.584], ["N", 0.5016, 0.8409, 0.585], ["N", 0.4984, 0.3334, 0.5836], ["N", 0.6674, 0.6685, 0.5836], ["N", 0.8307, 0.9992, 0.5841], ["N", 0.6685, 0.1692, 0.5857], ["N", 0.8335, 0.5001, 0.585], ["N", 0.9972, 0.8302, 0.5844], ["N", 0.002, 0.3353, 0.5839], ["Ga", 0.1668, 0.667, 0.5428], ["Ga", 0.3323, 0.9996, 0.5432], ["Ga", 0.1656, 0.1664, 0.5429], ["Ga", 0.3327, 0.4999, 0.5426], ["Ga", 0.5009, 0.8351, 0.5432], ["Ga", 0.4999, 0.3332, 0.5425], ["Ga", 0.6675, 0.6674, 0.5425], ["Ga", 0.8328, 0.9996, 0.5428], ["Ga", 0.6669, 0.1669, 0.5434], ["Ga", 0.8334, 0.5003, 0.5431], ["Ga", 0.9998, 0.8325, 0.5431], ["Ga", 0.0006, 0.3337, 0.5427], ["N", 0.0, 0.5, 0.5292], ["N", 0.1667, 0.8333, 0.5292], ["N", 0.0, 0.0, 0.5292], ["N", 0.1667, 0.3333, 0.5292], ["N", 0.3333, 0.6667, 0.5292], ["N", 0.3333, 0.1667, 0.5292], ["N", 0.5, 0.5, 0.5292], ["N", 0.6667, 0.8333, 0.5292], ["N", 0.5, 0.0, 0.5292], ["N", 0.6667, 0.3333, 0.5292], ["N", 0.8333, 0.6667, 0.5292], ["N", 0.8333, 0.1667, 0.5292], ["Ga", 0.0, 0.5, 0.4875], ["Ga", 0.1667, 0.8333, 0.4875], ["Ga", 0.0, 0.0, 0.4875], ["Ga", 0.1667, 0.3333, 0.4875], ["Ga", 0.3333, 0.6667, 0.4875], ["Ga", 0.3333, 0.1667, 0.4875], ["Ga", 0.5, 0.5, 0.4875], ["Ga", 0.6667, 0.8333, 0.4875], ["Ga", 0.5, 0.0, 0.4875], ["Ga", 0.6667, 0.3333, 0.4875], ["Ga", 0.8333, 0.6667, 0.4875], ["Ga", 0.8333, 0.1667, 0.4875], ["N", 0.1667, 0.6667, 0.4738], ["N", 0.3333, 1.0, 0.4738], ["N", 0.1667, 0.1667, 0.4738], ["N", 0.3333, 0.5, 0.4738], ["N", 0.5, 0.8333, 0.4738], ["N", 0.5, 0.3333, 0.4738], ["N", 0.6667, 0.6667, 0.4738], ["N", 0.8333, 1.0, 0.4738], ["N", 0.6667, 0.1667, 0.4738], ["N", 0.8333, 0.5, 0.4738], ["N", 0.0, 0.8333, 0.4738], ["N", 1.0, 0.3333, 0.4738], ["Ga", 0.1667, 0.6667, 0.4321], ["Ga", 0.3333, 1.0, 0.4321], ["Ga", 0.1667, 0.1667, 0.4321], ["Ga", 0.3333, 0.5, 0.4321], ["Ga", 0.5, 0.8333, 0.4321], ["Ga", 0.5, 0.3333, 0.4321], ["Ga", 0.6667, 0.6667, 0.4321], ["Ga", 0.8333, 1.0, 0.4321], ["Ga", 0.6667, 0.1667, 0.4321], ["Ga", 0.8333, 0.5, 0.4321], ["Ga", 0.0, 0.8333, 0.4321], ["Ga", 1.0, 0.3333, 0.4321], ["N", 0.0, 0.5, 0.4185], ["N", 0.1667, 0.8333, 0.4185], ["N", 0.0, 0.0, 0.4185], ["N", 0.1667, 0.3333, 0.4185], ["N", 0.3333, 0.6667, 0.4185], ["N", 0.3333, 0.1667, 0.4185], ["N", 0.5, 0.5, 0.4185], ["N", 0.6667, 0.8333, 0.4185], ["N", 0.5, 0.0, 0.4185], ["N", 0.6667, 0.3333, 0.4185], ["N", 0.8333, 0.6667, 0.4185], ["N", 0.8333, 0.1667, 0.4185], ["Ga", 0.0, 0.5, 0.3767], ["Ga", 0.1667, 0.8333, 0.3767], ["Ga", 0.0, 0.0, 0.3767], ["Ga", 0.1667, 0.3333, 0.3767], ["Ga", 0.3333, 0.6667, 0.3767], ["Ga", 0.3333, 0.1667, 0.3767], ["Ga", 0.5, 0.5, 0.3767], ["Ga", 0.6667, 0.8333, 0.3767], ["Ga", 0.5, 0.0, 0.3767], ["Ga", 0.6667, 0.3333, 0.3767], ["Ga", 0.8333, 0.6667, 0.3767], ["Ga", 0.8333, 0.1667, 0.3767], ["N", 0.1667, 0.6667, 0.3631], ["N", 0.3333, 1.0, 0.3631], ["N", 0.1667, 0.1667, 0.3631], ["N", 0.3333, 0.5, 0.3631], ["N", 0.5, 0.8333, 0.3631], ["N", 0.5, 0.3333, 0.3631], ["N", 0.6667, 0.6667, 0.3631], ["N", 0.8333, 1.0, 0.3631], ["N", 0.6667, 0.1667, 0.3631], ["N", 0.8333, 0.5, 0.3631], ["N", 0.0, 0.8333, 0.3631], ["N", 1.0, 0.3333, 0.3631], ["H", 0.3333, 1.0, 0.3413], ["H", 0.1667, 0.1667, 0.3413], ["H", 0.3333, 0.5, 0.3413], ["H", 0.5, 0.8333, 0.3413], ["H", 0.6667, 0.6667, 0.3413], ["H", 0.6667, 0.1667, 0.3413], ["H", 0.8333, 0.5, 0.3413], ["H", 0.0, 0.8333, 0.3413], ["H", 1.0, 0.3333, 0.3413], ["Ga", 0.0015, 0.4973, 0.9974], ["Ga", 0.1696, 0.8351, 0.9996], ["Ga", 1.0, 0.9982, 0.0015], ["Ga", 0.1664, 0.333, 1.0], ["Ga", 0.3357, 0.6679, 0.9999], ["Ga", 0.335, 0.1681, 0.0012], ["Ga", 0.5016, 0.5007, 0.0009], ["Ga", 0.6648, 0.83, 0.0005], ["Ga", 0.5008, 0.9984, 0.0006], ["Ga", 0.6699, 0.3314, 0.0006], ["Ga", 0.8338, 0.6671, 0.0009], ["Ga", 0.8338, 0.1643, 0.0023], ["N", 0.1661, 0.665, 0.0124], ["N", 0.3351, 0.0021, 0.0139], ["N", 0.1667, 0.1667, 0.014], ["N", 0.3326, 0.4996, 0.0137], ["N", 0.5, 0.8323, 0.0144], ["N", 0.5047, 0.3348, 0.0137], ["N", 0.6668, 0.6644, 0.0148], ["N", 0.832, 0.9963, 0.0144], ["N", 0.6668, 0.1638, 0.0143], ["N", 0.8376, 0.5005, 0.0128], ["N", 0.0035, 0.8336, 0.0138], ["N", 0.0012, 0.3338, 0.0139], ["Ga", 0.1662, 0.6659, 0.0545], ["Ga", 0.3335, 0.0001, 0.0553], ["Ga", 0.1666, 0.1671, 0.0555], ["Ga", 0.333, 0.5001, 0.0552], ["Ga", 0.5, 0.8331, 0.0555], ["Ga", 0.5011, 0.334, 0.0554], ["Ga", 0.6666, 0.6664, 0.0557], ["Ga", 0.8327, 0.9991, 0.0557], ["Ga", 0.6662, 0.1659, 0.0557], ["Ga", 0.8347, 0.5003, 0.0548], ["Ga", 0.0009, 0.8334, 0.0553], ["Ga", 0.0008, 0.3344, 0.0553], ["N", 0.0, 0.5, 0.069], ["N", 0.1667, 0.8333, 0.069], ["N", 0.0, 0.0, 0.069], ["N", 0.1667, 0.3333, 0.069], ["N", 0.3333, 0.6667, 0.069], ["N", 0.3333, 0.1667, 0.069], ["N", 0.5, 0.5, 0.069], ["N", 0.6667, 0.8333, 0.069], ["N", 0.5, 0.0, 0.069], ["N", 0.6667, 0.3333, 0.069], ["N", 0.8333, 0.6667, 0.069], ["N", 0.8333, 0.1667, 0.069], ["Ga", 0.0, 0.5, 0.1108], ["Ga", 0.1667, 0.8333, 0.1108], ["Ga", 0.0, 0.0, 0.1108], ["Ga", 0.1667, 0.3333, 0.1108], ["Ga", 0.3333, 0.6667, 0.1108], ["Ga", 0.3333, 0.1667, 0.1108], ["Ga", 0.5, 0.5, 0.1108], ["Ga", 0.6667, 0.8333, 0.1108], ["Ga", 0.5, 0.0, 0.1108], ["Ga", 0.6667, 0.3333, 0.1108], ["Ga", 0.8333, 0.6667, 0.1108], ["Ga", 0.8333, 0.1667, 0.1108], ["N", 0.1667, 0.6667, 0.1244], ["N", 0.3333, 1.0, 0.1244], ["N", 0.1667, 0.1667, 0.1244], ["N", 0.3333, 0.5, 0.1244], ["N", 0.5, 0.8333, 0.1244], ["N", 0.5, 0.3333, 0.1244], ["N", 0.6667, 0.6667, 0.1244], ["N", 0.8333, 1.0, 0.1244], ["N", 0.6667, 0.1667, 0.1244], ["N", 0.8333, 0.5, 0.1244], ["N", 0.0, 0.8333, 0.1244], ["N", 1.0, 0.3333, 0.1244], ["Ga", 0.1667, 0.6667, 0.1661], ["Ga", 0.3333, 1.0, 0.1661], ["Ga", 0.1667, 0.1667, 0.1661], ["Ga", 0.3333, 0.5, 0.1661], ["Ga", 0.5, 0.8333, 0.1661], ["Ga", 0.5, 0.3333, 0.1661], ["Ga", 0.6667, 0.6667, 0.1661], ["Ga", 0.8333, 1.0, 0.1661], ["Ga", 0.6667, 0.1667, 0.1661], ["Ga", 0.8333, 0.5, 0.1661], ["Ga", 0.0, 0.8333, 0.1661], ["Ga", 1.0, 0.3333, 0.1661], ["N", 0.0, 0.5, 0.1798], ["N", 0.1667, 0.8333, 0.1798], ["N", 0.0, 0.0, 0.1798], ["N", 0.1667, 0.3333, 0.1798], ["N", 0.3333, 0.6667, 0.1798], ["N", 0.3333, 0.1667, 0.1798], ["N", 0.5, 0.5, 0.1798], ["N", 0.6667, 0.8333, 0.1798], ["N", 0.5, 0.0, 0.1798], ["N", 0.6667, 0.3333, 0.1798], ["N", 0.8333, 0.6667, 0.1798], ["N", 0.8333, 0.1667, 0.1798], ["Ga", 0.0, 0.5, 0.2215], ["Ga", 0.1667, 0.8333, 0.2215], ["Ga", 0.0, 0.0, 0.2215], ["Ga", 0.1667, 0.3333, 0.2215], ["Ga", 0.3333, 0.6667, 0.2215], ["Ga", 0.3333, 0.1667, 0.2215], ["Ga", 0.5, 0.5, 0.2215], ["Ga", 0.6667, 0.8333, 0.2215], ["Ga", 0.5, 0.0, 0.2215], ["Ga", 0.6667, 0.3333, 0.2215], ["Ga", 0.8333, 0.6667, 0.2215], ["Ga", 0.8333, 0.1667, 0.2215], ["N", 0.1667, 0.6667, 0.2352], ["N", 0.3333, 1.0, 0.2352], ["N", 0.1667, 0.1667, 0.2352], ["N", 0.3333, 0.5, 0.2352], ["N", 0.5, 0.8333, 0.2352], ["N", 0.5, 0.3333, 0.2352], ["N", 0.6667, 0.6667, 0.2352], ["N", 0.8333, 1.0, 0.2352], ["N", 0.6667, 0.1667, 0.2352], ["N", 0.8333, 0.5, 0.2352], ["N", 0.0, 0.8333, 0.2352], ["N", 1.0, 0.3333, 0.2352], ["H", 0.3333, 1.0, 0.2569], ["H", 0.1667, 0.1667, 0.2569], ["H", 0.3333, 0.5, 0.2569], ["H", 0.5, 0.8333, 0.2569], ["H", 0.6667, 0.6667, 0.2569], ["H", 0.6667, 0.1667, 0.2569], ["H", 0.8333, 0.5, 0.2569], ["H", 0.0, 0.8333, 0.2569], ["H", 1.0, 0.3333, 0.2569], ["O", 0.7141, 0.1449, 0.9127], ["O", 0.1286, 0.5705, 0.8307], ["Nb", 0.8743, 0.4231, 0.7763], ["O", 0.3267, 0.2062, 0.6362], ["O", 0.6594, 0.6593, 0.6791], ["O", 0.3378, 0.5128, 0.9219], ["O", 0.9229, 0.5858, 0.8601], ["O", 0.4369, 0.3225, 0.9072], ["Nb", 0.8146, 0.3164, 0.9344], ["O", 0.8264, 0.9457, 0.6907], ["O", 0.9511, 0.5995, 0.7956], ["O", 0.5246, 0.8379, 0.6867], ["O", 0.9822, 0.8293, 0.833], ["Nb", 0.6531, 0.4868, 0.6638], ["O", 0.1415, 0.4745, 0.885], ["O", 0.6663, 0.8099, 0.6372], ["O", 0.3696, 0.6862, 0.6352], ["O", 0.9065, 0.0303, 0.8073], ["O", 0.344, 0.2064, 0.9627], ["O", 0.8222, 0.4512, 0.9109], ["O", 0.1781, 0.9775, 0.8821], ["O", 0.3546, 0.168, 0.8567], ["O", 0.1631, 0.3252, 0.9598], ["Nb", 0.8487, 0.8248, 0.6625], ["Nb", 0.6502, 0.9665, 0.8936], ["O", 0.6245, 0.8019, 0.7402], ["O", 0.9327, 0.2992, 0.7841], ["O", 0.5446, 0.1707, 0.695], ["O", 0.6335, 0.6717, 0.9191], ["O", 0.4731, 0.7429, 0.7916], ["Nb", 0.9754, 0.1394, 0.9382], ["O", 0.8353, 0.9852, 0.9177], ["O", 0.5043, 0.4435, 0.8272], ["Nb", 0.1822, 0.1452, 0.8774], ["O", 0.6226, 0.297, 0.8614], ["O", 0.0072, 0.4785, 0.6368], ["O", 0.3475, 0.6784, 0.9599], ["O", 0.1781, 0.3415, 0.6391], ["O", 0.1491, 0.7995, 0.6366], ["Al", 0.3446, 0.3729, 0.6546], ["O", 0.8003, 0.6455, 0.638], ["O", 0.4771, 0.5015, 0.9616], ["O", 0.9613, 0.9527, 0.6358], ["O", 0.8553, 0.1709, 0.963], ["Nb", 0.5242, 0.6242, 0.8104], ["O", 0.7345, 0.9047, 0.8664], ["Nb", 0.2066, 0.4684, 0.8494], ["O", 0.698, 0.3154, 0.9624], ["Nb", 0.3503, 0.9897, 0.8635], ["O", 0.012, 0.0736, 0.8605], ["O", 0.8932, 0.7484, 0.9053], ["O", 0.2947, 0.3492, 0.8662], ["O", 0.5004, 0.5461, 0.7738], ["O", 0.8499, 0.2872, 0.6836], ["O", 0.11, 0.4081, 0.6932], ["Al", 0.1411, 0.8177, 0.6723], ["O", 0.9777, 0.8007, 0.682], ["O", 0.4782, 0.051, 0.6366], ["O", 0.3248, 0.6224, 0.7365], ["O", 0.1024, 0.312, 0.8272], ["Nb", 0.0403, 0.6809, 0.8317], ["O", 0.5471, 0.0083, 0.8678], ["O", 0.834, 0.6902, 0.9626], ["O", 0.2689, 0.9962, 0.6797], ["O", 0.3657, 0.9583, 0.905], ["O", 0.5109, 0.8237, 0.9157], ["Nb", 0.8667, 0.9072, 0.8368], ["O", 0.7115, 0.7463, 0.8198], ["Nb", 0.1597, 0.5009, 0.927], ["O", 0.744, 0.4528, 0.6926], ["O", 0.4634, 0.3399, 0.6767], ["Nb", 0.4211, 0.1367, 0.6628], ["Al", 0.9375, 0.201, 0.8136], ["O", 0.1557, 0.1899, 0.9163], ["Nb", 0.3401, 0.8554, 0.9381], ["O", 0.7955, 0.1682, 0.8355], ["Al", 0.4718, 0.6742, 0.7577], ["Nb", 0.0036, 0.3377, 0.657], ["Nb", 0.6756, 0.9279, 0.7116], ["Nb", 0.3469, 0.3374, 0.9384], ["O", 0.393, 0.5988, 0.8408], ["O", 0.7391, 0.3546, 0.7463], ["O", 0.0038, 0.4698, 0.9577], ["Nb", 0.4925, 0.6843, 0.6611], ["O", 0.1678, 0.7033, 0.6946], ["O", 0.4941, 0.5075, 0.635], ["O", 0.984, 0.0037, 0.962], ["O", 0.2281, 0.8304, 0.8445], ["O", 0.3708, 0.5178, 0.6782], ["Al", 0.8229, 0.5828, 0.8897], ["Nb", 0.7207, 0.2754, 0.7099], ["O", 0.6574, 0.5381, 0.8763], ["O", 0.4607, 0.0618, 0.8248], ["Nb", 0.1597, 0.5626, 0.7169], ["O", 0.485, 0.9775, 0.9618], ["O", 0.649, 0.8008, 0.9623], ["Nb", 0.4999, 0.3828, 0.8636], ["O", 0.1901, 0.6733, 0.9189], ["O", 0.7188, 0.3291, 0.8026], ["O", 0.8852, 0.1805, 0.6358], ["O", 0.6477, 0.354, 0.6371], ["Al", 0.4967, 0.67, 0.9409], ["O", 0.9875, 0.3066, 0.9192], ["Nb", 0.8033, 0.7888, 0.9343], ["O", 0.0176, 0.5082, 0.7431], ["O", 0.1997, 0.8493, 0.9608], ["O", 0.7079, 0.0992, 0.7251], ["Nb", 0.6422, 0.196, 0.8324]]}, "definitions": "The barrier for holes is the channel's valence edge less the insulator's, and that for electrons is the insulator's conduction edge less the channel's. By our own rule, the glass's valence edge passes over one filled level for every 20 anions, which in oxides usually puts it 0.2 to 0.7 eV under the highest, and with nitrogen can put it further. Its conduction edge passes over up to as many empty levels that are spread over fewer than ten atoms.", "run_times": ["r²SCAN and HSE06 on the channel's crystal (4 atoms): 11 s on 16 vCPUs (Intel Xeon).", "melt, quench and vibrations of the glass with PET-MAD, 6 runs (99 atoms): 1,536 to 2,650 s each on 4 vCPUs (AMD EPYC).", "r²SCAN relaxation of the glass in the DFT code, 6 runs (99 atoms): 315 to 1,066 s each on 16 vCPUs (AMD EPYC, Intel Xeon).", "levels of the glass in the DFT code, once with HSE06 and twice with dielectric-dependent PBE0, 6 runs (99 atoms): 378 to 609 s each on 16 vCPUs (AMD EPYC, Intel Xeon).", "melt and quench of the insulator on the channel with PET-MAD, 10 runs (276 atoms): 910 to 1,704 s each on 16 vCPUs (AMD EPYC, Intel Xeon).", "r²SCAN relaxation of the stack in the DFT code, 10 runs (366 atoms): 404 to 1,589 s each on 16 vCPUs (AMD EPYC, Intel Xeon)."]}